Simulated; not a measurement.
{"formula": "H2S", "space_group": "I4_1/acd", "property": "refractive index and optical absorption", "method": {"name": "r²SCAN+rVV10 by independent particles, moved to HSE06's gap, without excitons, local fields, phonons or spin–orbit coupling", "program": "dft", "known_error": "In our tests on three crystals of molecules or rare-gas atoms the refractive index was 6 to 9% too high, partly because their relaxed cells are denser than the measured ones."}, "notes": ["The onsets rest on HSE06's gap, which is too narrow in such crystals, and leave out excitons, which lower a real edge and so take back much of that error, or reverse it. In our two tests, that gap lay 0.3 and 0.4 eV above the measured edge of absorption.", "The remaining notes are on the crystal's structure and ground state.", "In a crystal of molecules, the gap in r²SCAN+rVV10 was typically 35 to 45% narrower than by G₀W₀ in our tests."], "caution": "The crystal's structure or ground state is in some doubt; see the notes after the results.", "structure": {"origin_choice": 2, "cell": {"a": 8.049, "c": 11.613}, "sites": [["H", "32g", 0.0192, -0.0091, 0.3344], ["S", "16e", 0.4053, 0, 0.25]], "relaxed_in": "r²SCAN+rVV10", "starting_structure": "a calculated one from the Materials Project"}, "values": {"refractive_index_at_long_wavelengths": 1.63, "electronic_permittivity": 2.66, "refractive_index_at_589_nm": 1.66, "refractive_index_at_589_nm_by_polarisation": {"across c": 1.63, "along c": 1.71}, "birefringence_at_long_wavelengths": 0.077, "birefringence_at_589_nm": 0.081, "abbe_number": 38, "onset_of_direct_absorption_at_1_per_μm_eV": 5.24, "onset_above_band_gap_eV": 0.8, "onset_of_direct_absorption_at_10_per_μm_eV": 5.79, "direct_absorption_at_589_nm_per_μm": 0, "efficiency_of_an_ideal_solar_cell_0.5_μm_thick_by_direct_absorption_percent": 0.0}, "measured": ["Measured on H2S (Pbcm): refractive index 1.633 (film, at 670 nm, 80 K, two-angle laser interferometry)."], "ground_state": {"method": "r²SCAN+rVV10", "program": "dft", "energy_above_hull_meV_per_atom": 41, "magnetic_order": "none"}, "notes_on_the_results": {"notes": ["Every transition is moved up by 0.93 eV, which makes the least direct gap 4.58 eV, as in HSE06. The band gap in HSE06 is 4.44 eV, and without phonons nothing is absorbed between the two.", "The transition across r²SCAN+rVV10's least direct gap, at Γ, is weak: its Kane energy 2|p|²/m is 0.03 eV, as a mean over polarisations (0.05 across c and 0.00 along c). That is summed over the 3 transitions within about 0.03 eV of the lowest. The first transition at that point whose mean Kane energy is 1 eV or more lies 0.75 eV higher.", "Direct absorption that is under 1 per μm, but can still matter in a thick piece, begins at the least direct gap of 4.58 eV.", "Some polarisation reaches 1 per μm at 5.20 eV, and at 5.29 eV all of them do, a spread of 0.09 eV. By axis, it is first reached at 5.29 eV across c and 5.20 eV along c.", "Up to 12 eV, the mean ε₂, smoothed by 0.1 eV, has peaks of 0.78 at 6.0 eV, 4.7 at 9.1 eV and 3.7 at 10.9 eV.", "The remaining notes are on the crystal's structure and ground state.", "The crystal's relaxation moved far from the starting structure.", "The crystal lies 41 meV per atom above another structure of this formula, one from the Materials Project in space group Pbcm."]}, "run_times": {"this_property": ["HSE06 single point with band energies (24 atoms, 16 k-points, bands at 2 k-points): 12 s on 16 vCPUs (Intel Xeon).", "r²SCAN+rVV10 single point with independent-particle optics (24 atoms, 75 k-points, 110 bands, k·p interpolation between the k-points): 46 s on 4 vCPUs (Intel Xeon).", "r²SCAN+rVV10 single point with independent-particle optics (24 atoms, 75 k-points, 1 k-point for the optics, 44 empty bands): 31 s on 4 vCPUs (Intel Xeon).", "Together these used 8.3 vCPU-minutes."]}}